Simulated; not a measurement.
{"conductor": "NiAl (CsCl type)", "space_group": "Pm-3m (221)", "shape": "a free-standing wire along [100]", "atoms_in_the_bare_cut's_repeat": "Al6Ni6", "nominal_diameter_nm_at_r²SCAN's_lattice": 0.79, "series": ["The wires of NiAl (CsCl type) along [100]", "Conductors' bare wires of about 0.8 nm in diameter"], "about": "The ballistic conductance counts the channels that are open along the current, with the atoms at rest. It's the most that this perfect periodic structure could pass, with ideal contacts, and isn't a resistivity: a real line conducts far less once it's longer than a mean free path, and roughness can scatter its surface's states most.", "method": "Plane-wave PAW DFT in VASP, in r²SCAN, PBEsol and RPBE, at 450 eV, with the datasets Al and Ni, about 11 Å of vacuum and no dipole correction. The structure is r²SCAN's, and in PBEsol and RPBE it's scaled evenly to that method's own bulk volume, without being relaxed again. The self-consistent run, which gives the work function, has a Gaussian smearing of 0.06 eV, and k-points that span 60 Å or more. In its fixed potential we took the bands and their slopes at 88 k-points in r²SCAN, on a mesh that is 4 times as fine near the Fermi level. Our own script then continued each level linearly across its cell of that mesh, found the chemical potential at 300 K, and averaged the number of open channels over the electrons' energies. The bulk's values are calculated likewise, along the same direction. The nominal diameter and cross-section are those of a cylinder that holds the conductor's atoms at the bulk's mean volume for an atom. The excess energy is at 0 K, over as much of the bulk crystal as its atoms make. 1 fΩ m² is 10⁻¹⁵ Ω m², and one quantum is 77.5 µS.", "structure_found_by": "Of the round cuts of about this diameter through the crystal, we took the one that breaks the fewest bonds for its girth and keeps near the formula, by a count of bonds and not by DFT. It keeps r²SCAN's bulk lattice along its axis, in the shortest repeat. PBEsol relaxed all its atoms, both as cut and from a shaken start with no symmetry. The shaken one ended no lower, to within 5 meV, so r²SCAN then relaxed the other. Longer repeats and other packings weren't searched, so it needn't be the lowest form, and a real wire might reconstruct or break up. r²SCAN's relaxation has 0.1 eV of smearing, and k-points that span 40 Å or more. With those it also tried a start with parallel moments and one with mixed signs. The cell is 0.020 eV lower with moments, so it was relaxed again with them, and the other methods start from those. Each method's final run also started from larger moments, whose state is taken, with no further relaxation, if it's over 3 meV lower. r²SCAN was also searched again with its final run's settings, from parallel and mixed moments, and the lowest settled state is taken if it's over 3 meV lower, in that method alone and with no further relaxation. Another magnetic order may be lower still.", "tests": "Our sums gave free electrons' exact conductance within 1% in one, two and three dimensions, but they can miscount at a node or a small gap, usually upwards, unless the mesh there is very fine. Several metals' bulk conductances are within about 1% of those that a second code, our DFT code, gave by another method, and CoSi's and CuAl2's within 3%. A finer mesh moved most tested bulks' by at most about 1%. In six wires, of Cu, Ru, Mo, NiAl, CoSi and NbAs, a cutoff of 600 eV, 5 Å more vacuum or denser k-points in the self-consistent run moved r²SCAN's conductance by at most 1.3%, its excess energy by 0.2% and its work function by 0.09 eV (2%). Two other settings matter more. ", "lab_check": "The conductance hasn't been checked against measurements. The work functions missed our check, on 24 clean faces of ten elements, in films of 1.5 nm or more, against Derry, Kern and Worth's recommended values (as arXiv:1902.07811 quotes them). On average r²SCAN's were 0.28 eV (5.9%) off, PBEsol's 0.20 eV (4.2%) and RPBE's 0.41 eV (8.7%), mostly too low, where our mark was 5%. Their changes between faces were 38 to 43% off, against a mark of 35%, though about 89% had the right sign.", "doubts": ["Some of these results are doubtful; see the notes after them."], "results": {"r²SCAN": {"ballistic_conductance_along": {"[100]": {"in_quanta_of_2e2_over_h": 6.45, "per_area_of_the_cross_section_per_fOhm_m2": 1.02, "the_bulk's_per_fOhm_m2": 0.988, "over_the_bulk's": 1.03, "quanta_with_the_chemical_potential_shifted_by_eV": {"-0.2": 5.69, "-0.1": 5.62, "+0.1": 7.03, "+0.2": 7.16}, "percent_in_the_up_spin": 62, "conductivity_over_the_bulk's_if_all_states_had_one_lifetime": 0.666}}, "density_of_states_at_the_chemical_potential_per_eV_and_atom_of_the_conductor": 0.557, "the_bulk's_density_of_states": 0.391, "work_function_eV": 4.38, "excess_energy_eV_per_atom": 0.848, "excess_energy_per_nominal_surface_J_m2": 2.29, "moments_in_the_atoms'_spheres_muB": {"least": -0.02, "most": 0.33, "sum": 0.79}}, "PBEsol": {"lengths_scaled_by": 1.0003, "ballistic_conductance_along": {"[100]": {"in_quanta_of_2e2_over_h": 6.88, "per_area_of_the_cross_section_per_fOhm_m2": 1.08, "the_bulk's_per_fOhm_m2": 0.995, "over_the_bulk's": 1.09, "quanta_with_the_chemical_potential_shifted_by_eV": {"-0.2": 5.07, "-0.1": 6.02, "+0.1": 7.86, "+0.2": 7.36}, "conductivity_over_the_bulk's_if_all_states_had_one_lifetime": 0.613}}, "density_of_states_at_the_chemical_potential_per_eV_and_atom_of_the_conductor": 0.64, "the_bulk's_density_of_states": 0.401, "work_function_eV": 4.45, "excess_energy_eV_per_atom": 0.858, "excess_energy_per_nominal_surface_J_m2": 2.32, "moments_in_the_atoms'_spheres_muB": "none"}, "RPBE": {"lengths_scaled_by": 1.0186, "ballistic_conductance_along": {"[100]": {"in_quanta_of_2e2_over_h": 6.87, "per_area_of_the_cross_section_per_fOhm_m2": 1.04, "the_bulk's_per_fOhm_m2": 0.966, "over_the_bulk's": 1.08, "quanta_with_the_chemical_potential_shifted_by_eV": {"-0.2": 4.97, "-0.1": 5.98, "+0.1": 7.71, "+0.2": 7.51}, "conductivity_over_the_bulk's_if_all_states_had_one_lifetime": 0.606}}, "density_of_states_at_the_chemical_potential_per_eV_and_atom_of_the_conductor": 0.676, "the_bulk's_density_of_states": 0.425, "work_function_eV": 4.27, "excess_energy_eV_per_atom": 0.707, "excess_energy_per_nominal_surface_J_m2": 1.84, "moments_in_the_atoms'_spheres_muB": "none"}}, "agreement_on_the_conductance_per_area": {"[100]": {"range_across_methods_as_percent_of_their_mean": 6, "it_is": "within 3% of the bulk's in at least one method"}}, "inside_the_wire": {"about": "In r²SCAN. The shares of the conductance along [100] weigh each state by its projections on the atoms' spheres, which favour d orbitals.", "a_bond_joins_atoms_of_the_ideal_cut_within_A": 2.97, "percent_of_the_bulk's_bonds_lost": 31, "mean_change_in_a_bond's_length_percent": -1.6, "widest_distance_across_between_nuclei_A": 6.9, "percent_of_atoms_that_lost_a_bond": 83, "percent_of_the_conductance_on_those": 83}, "structure_in_r²SCAN": {"repeat_A": [[2.8616, 0.0, 0.0]], "currents'_directions": {"[100]": [1.0, 0.0, 0.0]}, "atoms_A": [["Ni", 0.0, 3.888, 7.237], ["Al", 1.431, 5.267, 8.618], ["Al", 1.431, 5.374, 5.741], ["Al", 1.431, 2.394, 8.727], ["Ni", 0.0, 6.634, 7.24], ["Ni", 0.0, 3.891, 9.989], ["Al", 1.431, 2.422, 5.771], ["Ni", 0.0, 6.679, 10.025], ["Ni", 0.0, 3.879, 4.553], ["Ni", 0.0, 1.21, 7.23], ["Al", 1.431, 7.991, 8.617], ["Al", 1.431, 5.271, 11.341]], "their_moments_muB": [0.1, 0.0, 0.0, 0.0, 0.0, 0.0, 0.01, 0.04, 0.34, 0.34, 0.0, 0.0]}, "notes_on_the_results": {"doubts": ["It has moments in r²SCAN, unlike the bulk in these runs. r²SCAN tends to overestimate a metal's moments, so they may be too large or spurious.", "The methods differ by over half on the largest moment, which is part of their spread.", "Its moments gain only 20 meV, on few k-points, and weren't checked on denser ones, which removed some such gains in other wires."]}, "run_times": ["r²SCAN relaxation of a bulk crystal, in VASP, 2 runs (2 atoms): 11 to 27 s each on 16 vCPUs (AMD EPYC).", "r²SCAN bands of a bulk crystal, in VASP (2 atoms): 209 s on 16 vCPUs (AMD EPYC).", "PBEsol relaxation of a bulk crystal, in VASP, 2 runs (2 atoms): 7 to 8 s each on 16 vCPUs (AMD EPYC).", "PBEsol bands of a bulk crystal, in VASP (2 atoms): 84 s on 16 vCPUs (AMD EPYC).", "RPBE relaxation of a bulk crystal, in VASP, 2 runs (2 atoms): 8 to 10 s each on 16 vCPUs (AMD EPYC).", "RPBE bands of a bulk crystal, in VASP (2 atoms): 85 s on 16 vCPUs (AMD EPYC).", "PBEsol relaxation of a wire, in VASP, 2 runs (12 atoms): 91 to 148 s each on 16 vCPUs (AMD EPYC, Intel Xeon).", "r²SCAN relaxation of a wire, in VASP, 2 runs (12 atoms): 162 to 459 s each on 16 vCPUs (AMD EPYC).", "r²SCAN single point of a wire, in VASP, 5 runs (12 atoms): 225 to 742 s each on 16 vCPUs (AMD EPYC, Intel Xeon).", "r²SCAN bands of a wire, in VASP (12 atoms): 1,284 s on 16 vCPUs (Intel Xeon).", "r²SCAN single point of a bulk crystal, in VASP (2 atoms): 51 s on 16 vCPUs (AMD EPYC).", "PBEsol bands of a wire, in VASP (12 atoms): 859 s on 16 vCPUs (Intel Xeon).", "PBEsol single point of a wire, in VASP (12 atoms): 235 s on 16 vCPUs (AMD EPYC).", "PBEsol single point of a bulk crystal, in VASP (2 atoms): 22 s on 16 vCPUs (AMD EPYC).", "RPBE bands of a wire, in VASP (12 atoms): 1,030 s on 16 vCPUs (AMD EPYC).", "RPBE single point of a wire, in VASP (12 atoms): 185 s on 16 vCPUs (AMD EPYC).", "RPBE single point of a bulk crystal, in VASP (2 atoms): 22 s on 16 vCPUs (AMD EPYC)."]}